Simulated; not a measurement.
{"formula": "Sr2LaCu4O8", "space_group": "Cmmm", "property": "band gap", "method": {"name": "HSE06, without phonons or spin–orbit coupling", "program": "dft", "known_error": "In our tests HSE06 left no gap in two magnets that are measured to have one of about 1 eV or more."}, "notes": ["The calculation keeps the crystal's symmetry, so it could miss a gap that needs orbitals or charges to order, or atoms to pair.", "The remaining notes are on the crystal's structure and ground state.", "Without a U, r²SCAN can turn an insulating oxide or halide with moments into a metal.", "r²SCAN can give a metal moments that are too large, or that the real one lacks, and can choose the wrong order."], "caution": "Some of these results are doubtful; see the notes after them.", "structure": {"cell": {"a": 3.866, "b": 26.844, "c": 3.809}, "sites": [["Sr", "4i", 0, 0.1363, 0], ["La", "2a", 0, 0, 0], ["Cu", "4j", 0, 0.2866, 0.5], ["Cu", "4j", 0, 0.4324, 0.5], ["O", "4i", 0, 0.4403, 0], ["O", "4j", 0, 0.0605, 0.5], ["O", "4j", 0, 0.2167, 0.5], ["O", "4j", 0, 0.3538, 0.5]], "relaxed_in": "r²SCAN", "starting_structure": "a calculated one, made by putting other elements into a structure from the Materials Project or the Crystallography Open Database and relaxing it with the learned potential PET-OMat"}, "values": {"band_gap_eV": 0.0, "sizes_of_the_largest_moments_within_atomic_spheres_μB": {"Cu": 0.7}}, "ground_state": {"method": "r²SCAN", "program": "dft", "energy_above_hull_meV_per_atom": 23, "band_gap_eV": 0.0, "magnetic_order": "antiferromagnetic"}, "notes_on_the_results": {"notes": ["HSE06's run for the gap ends with other moments than the ground state's: the moment on one Cu goes from 0.03 to 0.43 μB."]}, "run_times": {"this_property": ["HSE06 single point with band energies, 2 runs (30 atoms, 48 k-points, bands at 5 k-points, spin-polarised): 2.0 to 2.1 min each on 32 vCPUs (AMD EPYC).", "PBEsol+U single point, 2 runs (30 atoms, 9 k-points, spin-polarised): 10 to 13 s each on 4 vCPUs (AMD EPYC).", "PBEsol+U search for the lowest filling of the orbitals (30 atoms, 9 k-points, spin-polarised, light settings): 1.7 min on 4 vCPUs (AMD EPYC).", "Together these used 2.3 vCPU-hours."]}}